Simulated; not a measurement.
{"formula": "Rb3Sc3HfS8", "space_group": "R-3m", "property": "Bader charges", "method": {"name": "r²SCAN+rVV10, with Bader's analysis of the density", "program": "our DFT code", "known_error": "In our tests on over 100 crystals, our DFT code's and VASP's mean charges of an element differed by 0.01 e in the median, and by about 0.3 e at most, in perchlorates, where our DFT code's match a calculation with all the electrons."}, "notes": ["A Bader charge is not an oxidation state: in a salt it's usually smaller, and in an alloy it also counts how the atoms share the space.", "Our own script averages the atoms' charges, and gives any maximum of the density on a bond between two like atoms of a non-metal or metalloid to those atoms.", "The values leave out spin–orbit coupling.", "The remaining notes are on the crystal's structure and ground state.", "The gap in r²SCAN+rVV10 is typically 20 to 30% too narrow, by our tests."], "structure": {"cell": {"a": 7.517, "c": 23.106}, "sites": [["Rb", "9d", 0.5, 0, 0.5], ["Sc", "9e", 0.5, 0, 0], ["Hf", "3a", 0, 0, 0], ["S", "6c", 0, 0, 0.2725], ["S", "18h", 0.1646, 0.8354, 0.061]], "relaxed_in": "r²SCAN+rVV10", "starting_structure": "a calculated one from the Alexandria database"}, "values": {"mean_charges_e": {"Rb": 0.81, "Sc": 1.89, "Hf": 2.27, "S": -1.3}, "mean_basin_volumes_Å3": {"Rb": 26.6, "Sc": 10.1, "Hf": 12.3, "S": 30.5}}, "ground_state": {"method": "r²SCAN+rVV10", "program": "our DFT code", "energy_above_hull_meV_per_atom": 2, "magnetic_order": "none"}, "notes_on_the_results": {"notes": ["The basins leave out 3% of the cell, where the density is under 0.001 electrons per bohr³."]}, "run_times": {"this_property": ["Our DFT code, r²SCAN+rVV10 single point with Bader charges (15 atoms, 100 k-points): 51 s on 4 vCPUs (Intel Xeon)."]}}